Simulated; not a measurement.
{"formula": "ZrO2", "space_group": "P4_2/nmc", "property": "relaxed structure and ground state", "method": {"name": "PBE", "program": "dft", "in_general": "The crystal is relaxed with density functional theory in a plane-wave PAW code, using PBE, a GGA functional, with spin. DFT starts from a learned potential's guess (PET-MAD or PET-OMat) where that lies near the starting structure, and from the starting structure too where the guess goes far. A few collinear magnetic orders are tried wherever a moment survives, and the relaxation keeps the starting symmetry unless such an order lowers it. All this is at 0 K, for perfectly ordered crystals, without zero-point energy, spin–orbit coupling, a Hubbard U or long-range dispersion forces."}, "structure": {"origin_choice": 2, "cell": {"a": 3.621, "c": 5.283}, "sites": [["Zr", "2a", 0.75, 0.25, 0.75], ["O", "4d", 0.25, 0.25, 0.0573]], "relaxed_in": "PBE", "starting_structure": "a calculated one from the Materials Project", "before_relaxation": {"space_group": "P4_2/nmc", "origin_choice": 2, "cell": {"a": 3.6, "c": 5.225}, "sites": [["Zr", "2a", 0.75, 0.25, 0.75], ["O", "4d", 0.25, 0.25, 0.0518]]}}, "values": {"volume_Å3_per_atom": 11.54, "density_g_per_cm3": 5.91, "formation_energy_eV_per_atom": -3.383, "band_gap_eV": 4.03, "least_direct_gap_eV": 4.13, "magnetic_order": "none"}, "notes_on_the_results": {"notes": ["Relaxed ZrO₂: space group P4_2/nmc, 6 atoms in the primitive cell, 11.54 Å³ per atom, 5.91 g/cm³", "Neighbours: Zr has 8 O (4 at 2.08 and 4 at 2.43 Å). O has 4 Zr (2 at 2.08 and 2 at 2.43 Å, the nearest two 121° apart). The shortest Zr–Zr distance is 3.62 Å.", "Formation energy: −3.383 eV per atom, from hcp Zr (space group P6_3/mmc) and O₂ molecules.", "Magnetism: no moments survive from a start with parallel spins.", "Band gap (PBE): 4.03 eV, indirect, from a point near k = (0.23, 0.23, 0) to Γ. The least direct gap is 4.13 eV, at Γ. Here k is in the reciprocal axes of the conventional cell."]}, "run_times": {"this_calculation": ["PBE single point, 2 runs (6 atoms): 2 s (150 k-points, spin-polarised) and 2 s (500 k-points) on 4 vCPUs.", "PBE relaxation (6 atoms, 150 k-points, 6 steps): 3 s on 4 vCPUs (AMD EPYC).", "PBE single point with band energies, 2 runs (6 atoms, 150 k-points): 1 s (bands at 13 k-points) and 2 s (bands at 98 k-points) on 4 vCPUs (AMD EPYC).", "Together these used 40 vCPU-seconds."]}}